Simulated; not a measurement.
{"formula": "AcCuO3", "space_group": "Pm-3m", "property": "magnetic ground state among collinear orders", "method": {"name": "r²SCAN", "program": "dft", "known_error": "On oxides and halides that come out as metals without a U in our tests, it told rightly whether a magnet has a net moment or is an antiferromagnet in 25 of 44, and gave moments to 32 of 38 that have no magnetic order."}, "notes": ["The moments are spins alone, and a site's is that within a sphere whose radius is about 0.4 of its atom's shortest bond.", "The values with spin–orbit coupling rest on a further run, with no atom moved and the spins started along c. All the others leave it out.", "Without a U, r²SCAN can turn an insulating oxide or halide with moments into a metal.", "r²SCAN can give a metal moments that are too large, or that the real one lacks, and can choose the wrong order."], "caution": "Some of these results are doubtful; see the notes after them.", "structure": {"cell": {"a": 3.914}, "sites": [["Cu", "1a", 0, 0, 0], ["Ac", "1b", 0.5, 0.5, 0.5], ["O", "3d", 0.5, 0, 0]], "relaxed_in": "r²SCAN", "starting_structure": "a calculated one from the Materials Project"}, "values": {"magnetic_order": "antiferromagnetic", "kind_of_order_is_decided_in_this_method": true, "net_moment_μB_per_formula_unit": 0.0, "site_moments_μB": {"Cu": [0.66, -0.66]}, "with_spin_orbit": {"sizes_of_spin_moments_μB": {"Cu": 0.65}}, "without_it_on_the_same_k_points": {"sizes_of_spin_moments_μB": {"Cu": 0.65}}, "list_of_orders": [{"order": "the ground state's order (spins opposed in all of the Cu–Cu pairs at 3.91 Å)", "energy_meV_per_magnetic_atom": -31}, {"order": "spins opposed in 2/3 of the Cu–Cu pairs at 3.91 Å (0.3 μB on Cu)", "energy_meV_per_magnetic_atom": -12.5}, {"order": "parallel spins (0.2 μB on Cu)", "energy_meV_per_magnetic_atom": -11.5}, {"order": "no moments", "energy_meV_per_magnetic_atom": 0}]}, "ground_state": {"method": "r²SCAN", "program": "dft", "energy_above_hull_meV_per_atom": 0}, "notes_on_the_results": {"notes": ["By their coarse meshes of k-points, the list's energies can be several meV off.", "Spins are opposed in all of the Cu–Cu pairs at 3.91 Å and in none at 5.53 Å. The spins form alternating (111) layers, 2.3 Å apart. The pairs that O bridges at over 140° are Cu–O–Cu at 3.91 Å (180°), all opposed.", "This is the lowest state found from six collinear starts. The list's distances and energies, per Cu, are from rougher runs with fewer k-points, on the structure relaxed from parallel spins. With the full k-points, and relaxed only where that promised a gain, this state lies 43 meV per Cu below the state without moments. Relaxing this order promised next to no gain, so its structure is the one to which the parallel start relaxed."]}}